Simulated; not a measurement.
{"formula": "Na3Sc3ZrS8", "space_group": "R-3m", "property": "orbital make-up of the electronic states", "method": {"name": "r²SCAN, with Löwdin's projections of the states", "program": "our DFT code", "known_error": "In our tests on 61 crystals, our DFT code and VASP agreed within 0.05 eV on a centre and 1 point on a share nine times in ten, but another choice of orbitals often changes a share by 10 to 60% of itself, and typically moves a centre by 0.1 eV, or by 0.3 for an early metal's d and 0.7 for a metal's p."}, "notes": ["Our DFT code projects the states on free atoms' orbitals, made orthogonal by Löwdin's method, and our own script averages over energy, so counts and shares are approximate.", "A shell's centre is the mean energy of the middle 80% of its filled states, over all its element's atoms, and its marks are the means around their 10% and 90% points. Its count includes its share of the bonds, so a formally empty shell has one too.", "Energies are from the valence-band top, and states are counted down to −17 eV. A shell may have gaps between its marks, so its centre is a mean and needn't be a level. Weight in a distant band can pull a mark far out, and the centre too.", "The shares of the highest filled and the lowest empty state are means over any states that are degenerate with them. Those within 0.3 eV can differ, since a flatter band nearby can outweigh that state.", "The rest of the states lies in shells that aren't named, such as most elements' outer s, or in no orbital, as between the atoms. Most metals' empty p shells aren't projected on, so their neighbours' counts and shares take in part of that weight.", "The d shell of Sc is wide enough to take in part of the neighbours' states, so its weight in the filled states can be too high.", "The remaining notes are on the crystal's structure and ground state.", "The gap in r²SCAN is typically 20 to 30% too narrow, by our tests."], "structure": {"cell": {"a": 7.475, "c": 19.931}, "sites": [["Na", "9d", 0.5, 0, 0.5], ["Sc", "9e", 0.5, 0, 0], ["Zr", "3a", 0, 0, 0], ["S", "6c", 0, 0, 0.2613], ["S", "18h", 0.1658, 0.8342, 0.0716]], "relaxed_in": "r²SCAN", "starting_structure": "a calculated one from the Alexandria database"}, "values": {"filled_shells": {"Sc 3d": {"electrons_per_atom": 1.6, "centre_eV": null, "lower_mark_eV": null, "upper_mark_eV": -1.3}, "Zr 4d": {"electrons_per_atom": 2.5, "centre_eV": null, "lower_mark_eV": null, "upper_mark_eV": -1.7}, "S 3p": {"electrons_per_atom": 4.9, "centre_eV": -2.02, "lower_mark_eV": -3.4, "upper_mark_eV": -0.7}}, "shares_within_0.3_eV_of_the_valence_band_top_percent": {"S 3p": 96, "Sc 3d": 2, "Zr 4d": 1, "the rest": 1}, "shares_within_0.3_eV_of_the_conduction_band_bottom_percent": {"Sc 3d": 45, "Zr 4d": 36, "S 3p": 11, "the rest": 9}, "shares_of_the_highest_filled_state_percent": {"S 3p": 99, "the rest": 1}, "shares_of_the_lowest_empty_state_percent": {"Sc 3d": 47, "Zr 4d": 36, "S 3p": 10, "the rest": 8}}, "ground_state": {"method": "r²SCAN", "program": "our DFT code", "energy_above_hull_meV_per_atom": 0, "magnetic_order": "none"}, "notes_on_the_results": {"notes": ["Part of Sc 3d lies far down, among the s bands, which pull its lower mark down to −8.9 eV, and can pull its centre too, which comes out at −2.59 eV, so neither is given as a value.", "Part of Zr 4d lies far down, among the s bands, which pull its lower mark down to −9.9 eV, and can pull its centre too, which comes out at −3.20 eV, so neither is given as a value."]}, "run_times": {"this_property": ["Our DFT code, r²SCAN single point with density of states (15 atoms, 4×4×4 k-mesh, 9×9×9 k-mesh for the density of states): 37 s on 16 vCPUs (Intel Xeon)."]}}